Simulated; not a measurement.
{"formula": "Gd2CF2", "space_group": "P-3m1", "property": "electronic permittivity and Born charges", "method": {"name": "HSE06 perturbation theory, with the ions held, on the structure from r²SCAN, in its magnetic order and averaged over that order's domains", "program": "dft", "known_error": "In our tests of HSE06 on 15 magnetic insulators, beside four in which it gave no value or didn't finish, the electronic permittivity was typically 6% from the measured one, and no crystal's mean error was much over 10%, except in two compounds of Eu, whose values were 20 and 51% too high."}, "notes": ["The indices and the reflectance, at normal incidence, hold well below the gap and above the vibrations, and the polarisability is by Clausius and Mossotti's relation. A single permittivity is a mean over directions, and the single index and the reflectance follow from the mean electronic permittivity. The principal indices are listed lowest first, and the birefringence is their spread.", "Tensors have x along a and y in the plane of a and b, and a Born tensor is that of the atom at its site's listed position, with a row for each direction of the field.", "The structure's stability wasn't tested in HSE06.", "The remaining notes are on the crystal's structure and ground state.", "The gap in r²SCAN is typically 20 to 30% too narrow, by our tests.", "r²SCAN can choose the wrong magnetic order, or give one to a crystal that really has none."], "caution": "Some of these results are doubtful; see the notes after them.", "values": {"electronic_permittivity": 5.92, "refractive_index": 2.43, "principal_refractive_indices": [2.025, 2.614, 2.614], "birefringence": 0.59, "reflectance_below_the_gap": 0.174, "electronic_polarisability_Å3_per_formula_unit": 11.5, "electronic_permittivity_tensor": [[6.84, 0, 0], [0, 6.84, 0], [0, 0, 4.1]], "born_charges_e": [{"site": "Gd", "mean": 3.73, "tensor": [[4.07, 0, 0], [0, 4.07, 0], [0, 0, 3.05]]}, {"site": "C", "mean": -3.86, "tensor": [[-4.83, 0, 0], [0, -4.83, 0], [0, 0, -1.9]]}, {"site": "F", "mean": -1.8, "tensor": [[-1.65, 0, 0], [0, -1.65, 0], [0, 0, -2.1]]}]}, "structure": {"cell": {"a": 3.723, "c": 6.435}, "sites": [["Gd", "2d", "1/3", "2/3", 0.2146], ["C", "1a", 0, 0, 0], ["F", "2d", "1/3", "2/3", 0.6128]], "relaxed_in": "r²SCAN", "starting_structure": "a calculated one from the Materials Project"}, "ground_state": {"method": "r²SCAN", "program": "dft", "energy_above_hull_meV_per_atom": 0, "magnetic_order": "antiferromagnetic"}, "notes_on_the_results": {"notes": ["Where the gap without exact exchange is narrow or closed, as it is here, HSE06's electronic permittivity can be far off."]}, "run_times": {"this_property": ["HSE06 single point (10 atoms, 48 k-points, spin-polarised): 27 s on 16 vCPUs (AMD EPYC).", "HSE06 DFPT permittivity and Born charges with their ground state (10 atoms, 48 k-points, further k-points of its own for the field's response, spin-polarised): 4.5 min on 32 vCPUs (AMD EPYC).", "Together these used 2.5 vCPU-hours."]}}